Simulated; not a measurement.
{"step": "Al(N(CH3)2)3* + TiF4* → Al(N(CH3)2)3F* + TiF3*", "face": "γ-TiAl(110)", "about": "Part of a network of reactions for the thermal atomic layer deposition of TiAl on itself. The slab was cut from the crystal at rev-vdW-DF2's lattice (a = 2.808, c = 4.064 Å), and is 8.4 Å thick, with its lowest 57% of atoms held and Al outermost. Its indices are those of the usual four-atom cell, whose a is √2 times that one. In rev-vdW-DF2 it had the lowest surface energy, by only 1 to 3%, of 8 endings of 5 low-index faces that aren't polar, each in its smallest cell, at chemical potentials midway between those of the film's equilibria with its two neighbouring solids. In rev-vdW-DF2's tests of this slab with Cl, CO and an adatom, a finer k-mesh than the energies' moved an energy of adsorption by up to 0.02 eV (1.3%), a wider cell (where the site was the same) by 0.02 eV (1.4%), and more held layers by 0.09 eV (6.0%), where the percentages are of those energies' mean size. The film is taken to be this form of the crystal, though it may grow in another, or be amorphous. The clean slab has no moment in rev-vdW-DF2, but r²SCAN+rVV10 has a magnetic state that is 5 meV an atom lower, which isn't used.", "method": "Plane-wave PAW DFT in our DFT code. rev-vdW-DF2 made the structures and vibrations, from starts that learned potentials proposed, and r²SCAN+rVV10, optB88-vdW and RPBE are single points on those structures. optB88-vdW is close kin to rev-vdW-DF2, so their agreement shows little, and RPBE has no dispersion, so it binds large fragments too weakly. A star marks what is adsorbed. Each fragment is alone in its cell on a clean face, where a film that grows is crowded and rough. Energies are electronic, with no zero-point energy unless they say so. The slab is Al64Ti48, with its lowest 64 atoms held, in a cell of 1.83 nm² by 27.5 Å, with a dipole correction. Its k-mesh is 2×2 shifted for structures and 2×2 shifted for energies, which are extrapolated from a Gaussian smearing of 0.2 eV. Each energy had a search for lower electronic states. rev-vdW-DF2's also tested for a magnet, and the other methods have spin only where it found one. Wavenumbers are with the slab held still, so by the reduced mass the stretch of a bond to one of its atoms is too low, by up to about half where that atom is much the lighter. Reactants and products are each at their lowest found, and apart, from runs that aren't among those timed here. For a metal complex that any cycle doses, a whole silane, H2, O2, O3 and N2O, that is only among the forms in which it lands from the gas. Atoms count as bonded within 1.22 times the sum of their covalent radii plus 0.1 Å, and hollows of different stacking aren't told apart.", "search": "The learned potential PET-MAD began 18 scans and 40 guesses with the bonds half made, and refined the lowest, which it also tried at 24 other places. Another learned potential climbed from 32 copies of the lowest tops. DFT tried 2 of the lowest paths, and a lower one may exist. Moves between sites and conformers are taken to be faster than the step. One calculator jumped between all these structures, which is the likely cause of any warning on its trajectory's energy.", "known_errors": ["Against 15 barriers of small molecules on Ru, Rh, Ir and NiAl, derived from measurements (three are those of functionals that match molecular beams, one of them RPBE), the mean absolute error was 0.41 eV (46% of the mean size) in rev-vdW-DF2, 0.50 (55%) in r²SCAN+rVV10, 0.35 (39%) in optB88-vdW and 0.16 (18%) in RPBE. On average rev-vdW-DF2 put the 7 from the gas 0.56 eV (77%) too low, the 5 splittings on the surface 0.29 eV (31%) too low and the 3 recombinations 0.28 eV (22%) too high. In rev-vdW-DF2, 29 differences between them of over 0.2 eV (0.87 on average) were 58% off, and 86% had the right sign. So rev-vdW-DF2 missed our pass mark (0.2 eV and 25%, with differences under 50% off and 85% right in sign). RPBE met it. Trends between faces are barely tested. No measured case had a halogen, a precursor or a large ligand, or was on Mo or a silicide.", "In all 26 whole reactions that were checked against tabulated enthalpies (of metal halides, carbonyls and RuO₄), all four methods put the way from the gaseous precursor to the film too far uphill, by a mean 1.6 to 1.9 eV a molecule (47% to 57% of the mean size). Their spread doesn't show this error, and how it's shared among the steps is unknown.", "A random 162 steps were searched again on PET-MAD alone, about three times as hard and from another seed. In rev-vdW-DF2 its top was over 0.1 eV lower (about 14% of a typical barrier) in 24, and that much higher in 11. Only 10 of the lower ones were converged saddles that lead to the products, and those were at most 0.5 eV lower.", "As a test of the program alone, VASP made r²SCAN+rVV10 single points on the same structures for 1099 steps of smaller fragments without spin. Its barriers differed from our DFT code's by a mean 0.004 eV (0.6% of their mean size), and by at most 0.03."], "outcome": "The top is a saddle that was converged on DFT's forces, with a negative curvature along its mode. DFT relaxations from its two sides gave the structures before and after it. Those could stop at 0.05 eV/Å, so either may be a shelf and no true minimum.", "top_above_the_reactants_eV": {"rev-vdW-DF2": 1.23, "r²SCAN+rVV10": 1.32, "optB88-vdW": 1.17, "RPBE": 1.25, "range": "0.15 eV, 12% of their mean size (0.15 eV without RPBE)"}, "reaction_energy_eV": {"rev-vdW-DF2": 0.64, "r²SCAN+rVV10": 0.75, "optB88-vdW": 0.57, "RPBE": 0.67, "range": "0.18 eV, 27% of their mean size (0.18 eV without RPBE)", "signs": "agree"}, "rates": {"about": "By transition-state theory, at kT/h over the highest in free energy of the top and the two sides, with no tunnelling, diffusion or count of equivalent paths. Where two fragments meet, a constant is per site, and is to be multiplied by both coverages. The adsorbate's atoms vibrate harmonically on a rigid slab, with imaginary modes and those under 50 cm⁻¹ raised to that, which understates the entropy of what is loosely bound.", "°C": [200, 300, 400], "forward": {"rev-vdW-DF2_zero_point_change_to_the_top_eV": -0.02, "rev-vdW-DF2_prefactor_over_the_top_at_300_°C_per_s": "2.3e+13", "log10_rate_constant_per_s": {"rev-vdW-DF2": [0.4, 2.7, 4.3], "r²SCAN+rVV10": [-0.5, 1.9, 3.7], "optB88-vdW": [1.0, 3.2, 4.8], "RPBE": [0.2, 2.5, 4.2], "range": [1.5, 1.3, 1.1], "range_without_RPBE": [1.5, 1.3, 1.1]}}, "backward": {"rev-vdW-DF2_zero_point_change_to_the_top_eV": -0.08, "rev-vdW-DF2_prefactor_over_the_top_at_300_°C_per_s": "4.0e+13", "log10_rate_constant_per_s": {"rev-vdW-DF2": [8.1, 9.1, 9.8], "r²SCAN+rVV10": [8.4, 9.3, 10.0], "optB88-vdW": [8.0, 9.0, 9.7], "RPBE": [8.2, 9.2, 9.9], "range": [0.4, 0.3, 0.3], "range_without_RPBE": [0.4, 0.3, 0.3]}}}, "in_rev-vdW-DF2": {"apart": {"Al(N(CH3)2)3*": "Al to 4 Al and 1 Ti; N to 1 Al (×2)", "TiF4*": "Ti to 4 Al and 1 Ti; F to 1 Al (×4)", "Al(N(CH3)2)3F*": "Al to 1 Al; N to 1 Al (×3)", "TiF3*": "Ti to 4 Al and 1 Ti; F to 1 Al (×3)"}, "along_the_path": {"before": {"eV_against_the_top_on_the_structures_mesh": -1.03, "parting_Ti29–F32_Å": 1.97, "forming_Al1–F32_Å": 3.4, "bonded": "Al to 2 Al and 1 Ti; N to 1 Al (×2); Ti to 4 Al and 1 Ti; F to 1 Al (×4)"}, "top": {"eV_against_the_top_on_the_structures_mesh": 0.0, "parting_Ti29–F32_Å": 3.0, "forming_Al1–F32_Å": 2.08, "bonded": "Al to 2 Al; N to 1 Al (×2); Ti to 4 Al and 1 Ti; F to 1 Al (×4)"}, "after": {"eV_against_the_top_on_the_structures_mesh": -0.26, "parting_Ti29–F32_Å": 3.71, "forming_Al1–F32_Å": 1.77, "bonded": "N to 1 Al (×2); Ti to 4 Al and 1 Ti; F to 1 Al (×4)"}}, "at_the_top": {"bonds_to_the_slab_Å": {"Al1–Al(s)": [3.0, 3.09], "N15–Al(s)": [1.99], "N24–Al(s)": [2.03], "Ti29–Ti(s)": [2.6], "Ti29–Al(s)": [2.78, 2.82, 2.83, 2.98], "F30–Al(s)": [1.92], "F31–Al(s)": [1.9], "F32–Al(s)": [1.8], "F33–Al(s)": [1.88]}, "own_bonds_Å": {"Al1–N6": 1.82, "C2–N6": 1.45, "N6–C7": 1.45, "Al1–N15": 2.12, "C11–N15": 1.48, "N15–C16": 1.49, "Al1–N24": 1.99, "C20–N24": 1.49, "N24–C25": 1.48, "Ti29–F30": 1.98, "Ti29–F31": 1.97, "Al1–F32": 2.08, "Ti29–F33": 1.98}, "bader_charge_e": -2.83, "bader_charges_e": {"Al1": 2.12, "C2": 0.36, "N6": -1.36, "C7": 0.36, "C11": 0.29, "N15": -1.47, "C16": 0.29, "C20": 0.29, "N24": -1.49, "C25": 0.29, "Ti29": 1.12, "F30": -0.85, "F31": -0.85, "F32": -0.96, "F33": -0.85}, "work_function_eV": {"clean": 4.27, "with_it": 4.01}, "d_band_centre_of_the_bonded_atoms_when_clean_eV": 1.13, "largest_move_of_a_slab_atom_Å": 0.27, "wavenumbers_cm-1": "95i 46 64 67 71 95 107 116 129 134 145 156 162 166 177 187 192 195 207 217 226 233 240 248 255 263 267 274 280 292 306 311 318 353 362 398 428 435 441 457 471 490 491 521 598 862 883 973 999 1013 1057 1064 1072 1075 1078 1091 1119 1130 1137 1162 1180 1197 1250 1376 1380 1394 1399 1404 1409 1416 1420 1423 1425 1428 1431 1439 1445 1451 1455 1465 1471 2809 2824 2832 2844 2881 2892 2899 2912 2936 2953 2956 2967 2974 2992 3007 3009 3025 3074", "structure_Å": "Al1 0.00 0.00 2.17; C2 0.50 0.20 4.99; H3 0.23 -0.59 5.72; H4 -0.38 0.85 4.89; H5 1.31 0.79 5.46; N6 0.89 -0.38 3.72; C7 2.04 -1.24 3.87; H8 1.84 -2.10 4.53; H9 2.37 -1.64 2.90; H10 2.90 -0.69 4.31; C11 -0.73 3.02 2.92; H12 -1.73 3.00 2.47; H13 -0.36 4.06 2.85; H14 -0.82 2.76 3.99; N15 0.20 2.11 2.21; C16 1.54 2.41 2.77; H17 1.54 2.31 3.87; H18 1.85 3.43 2.49; H19 2.30 1.71 2.39; C20 -2.21 -1.72 2.99; H21 -1.90 -1.61 4.04; H22 -1.69 -2.59 2.56; H23 -3.30 -1.93 2.96; N24 -1.93 -0.48 2.22; C25 -2.83 0.56 2.76; H26 -2.78 1.47 2.15; H27 -3.88 0.20 2.73; H28 -2.58 0.80 3.81; Ti29 0.16 -5.00 1.37; F30 -1.74 -5.19 1.89; F31 1.94 -4.35 1.89; F32 0.31 -2.02 1.74; F33 0.31 -6.91 1.86; Al(s) -2.16 -0.71 0.21; Al(s) 0.17 2.40 0.24; Ti(s) 0.10 -4.89 -1.22; Al(s) 0.00 -7.46 0.08; Al(s) -2.29 -5.69 0.12; Al(s) 0.19 -2.36 -0.03; Al(s) 2.49 -4.06 0.09"}}, "notes": ["Whatever has over nine atoms other than H is in a wider cell than the rest. Each energy is taken against its own cell's clean slab."], "doubts": ["Some of these results are doubtful; see the notes after them."], "notes_on_the_results": {"doubts": ["TiF3* has a moment, but r²SCAN+rVV10 would make the whole slab a magnet. So that method ran without spin, and its energy includes rev-vdW-DF2's change with spin, of -0.01 eV.", "TiF3* has a moment in RPBE that differs from rev-vdW-DF2's by over 2 μB, so that energy may include the slab's own magnetism."]}, "run_times": ["a search for a fragment's poses with the learned potential PET-MAD (140 atoms): 1,381 s on 16 vCPUs (AMD EPYC).", "a search for a step's saddles with the learned potential PET-MAD (145 atoms): 3,943 s on 16 vCPUs (AMD EPYC).", "rev-vdW-DF2 search for a saddle and its ends in our DFT code, with the learned potential PET-MAD choosing the steps (145 atoms): 1,426 s on 16 vCPUs (Intel Xeon).", "rev-vdW-DF2 relaxation of a slab in our DFT code (112 atoms): 58 s on 16 vCPUs (AMD EPYC).", "rev-vdW-DF2 single point on a slab in our DFT code, with a search for lower electronic states, 3 runs (112 to 145 atoms): 32 to 544 s each on 16 vCPUs (AMD EPYC).", "r²SCAN+rVV10 single point on a slab in our DFT code, with a search for lower electronic states, 2 runs (112 to 145 atoms): 96 to 219 s each on 16 vCPUs (AMD EPYC).", "optB88-vdW single point on a slab in our DFT code, with a search for lower electronic states, 2 runs (112 to 145 atoms): 53 to 201 s each on 16 vCPUs (AMD EPYC, Intel Xeon).", "RPBE single point on a slab in our DFT code, with a search for lower electronic states, 2 runs (112 to 145 atoms): 35 to 52 s each on 16 vCPUs (AMD EPYC).", "searches for saddles and their ends with a learned potential, and not DFT (145 atoms): 26 s on one shared H100.", "rev-vdW-DF2 force constants of an adsorbate by finite differences in our DFT code, 6 runs (145 atoms): 995 to 3,020 s each on 16 vCPUs (AMD EPYC, Intel Xeon)."]}